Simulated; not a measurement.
{"formula": "InP", "space_group": "F-43m", "property": "point defect", "of": {"defect": "Zr on In's site"}, "method": {"name": "DD-RSH-CAM supercell at one k-point, with the atoms relaxed from where r²SCAN+rVV10 left them after a search in PBEsol, and corrected for its size, with r²SCAN+rVV10's changes of energy in a larger supercell of 128 atoms", "program": "VASP 6.6.1, with our DFT code for the band gap and the permittivities, and pydefect 0.10.1 for the correction", "known_error": "Seventeen donors' levels were 0.19 eV from measured ones on average, but the six deeper than 0.1 eV were 0.4 off and the worst 1.7; those tests had no larger supercell and no relaxation in the hybrid."}, "notes": ["Charges from +1 to −1 were calculated, in a supercell of 54 atoms whose images lie 12.5 Å apart. There, at one mean-value k-point, away from Γ, VASP relaxed nine defect structures with PBEsol, and then, with r²SCAN+rVV10, the best at each charge that the defect held. A relaxation stops, often at its first step in the second functional, once it is predicted to gain under 4 meV more in the first or 8 meV in the second, and that gain is counted. One that runs out of steps may have up to 50 meV left. The size correction (after Kumagai and Oba) uses a static permittivity of 12.5.", "Where Zr has a partly filled d or f shell, its levels are less sure, since its starting structures and spins are r²SCAN's, and a hybrid too can misplace such a shell.", "A DX centre isn't ruled out, since the search has missed that deep state of charge −1 in other such donors. Only the nearest neighbours are listed, so longer bonds may be left out.", "A shallow level's depth isn't the hybrid's own, since the model takes its mass and permittivity from the study in r²SCAN."], "caution": "The crystal's structure or ground state is in some doubt; see the notes after the results.", "values": {"host_band_gap_eV": 1.46, "stable_charges": [1, 0], "further_charges_may_be_stable": true, "transition_levels": [{"charges": "+1/0", "above_valence_band_eV": 1.46, "below_conduction_band_eV": 0.0, "kind": "shallow donor"}]}, "structure": {"cell": {"a": 5.886}, "sites": [["In", "4a", 0, 0, 0], ["P", "4c", 0.25, 0.25, 0.25]], "relaxed_in": "r²SCAN+rVV10", "starting_structure": "a measured one from the Crystallography Open Database"}, "ground_state": {"method": "r²SCAN+rVV10", "program": "our DFT code", "energy_above_hull_meV_per_atom": 0, "magnetic_order": "none"}, "notes_on_the_results": {"notes": ["VASP then relaxed the perfect cell and four of the defect's structures in DD-RSH-CAM, on the same lattice but without dispersion forces. The perfect cell's atoms hardly moved. The valence-band top is the perfect cell's highest level, moved by r²SCAN's step from its k-point to the true top, and the gap of 1.5 eV is DD-RSH-CAM's by our DFT code. DD-RSH-CAM's share of exact exchange falls from 100% at short range to 10% at long range, which is the inverse of the crystal's electronic permittivity, and is half way between at 0.4 Å.", "With r²SCAN+rVV10, VASP also relaxed the states that are stable or nearly so in a larger supercell, of 128 atoms whose images lie 16.6 Å apart, and corrected them likewise. That changed their energies by +0.02 eV at +1 and +0.03 eV at 0. DD-RSH-CAM wasn't run in that cell, and its energies at those charges are given the same changes.", "As the Fermi level rises through the gap, the defect's charge goes from +1 to 0. (+1/0) is shallow: no deeper state of its electron was found, and a hydrogen-like model with a calculated band mass of 0.097 free-electron masses binds it by under 0.01 eV. No negative state was found to be stable in the gap (but no starting structure put a second electron into the first one's distortion).", "Counting from the valence-band top, the study from r²SCAN+rVV10's energies, in HSE06's gap of 1.4 eV, has (+1/0) at 1.36 eV. That puts (+1/0) 0.06 eV below HSE06's conduction-band bottom. That study's energy at a charge of 0 isn't plain r²SCAN's, whose self-interaction tends to spread a carrier. The trapped electron's energy is taken from its orbital, as calculated in the same structure without that carrier.", "At a charge of +1, it has 4 P at 2.52 Å, where In had 4 P at 2.55 Å.", "The defect's own relaxation in DD-RSH-CAM gained 0.01 eV at +1, 0.00 eV at 0 and 0.01 eV at −1.", "The remaining notes are on the crystal's structure and ground state.", "At its size, the gap in r²SCAN+rVV10 is typically 20 to 40% too narrow, by our tests, and can be under half the real one."]}, "run_times": {"this_property": ["Our DFT code, r²SCAN DFPT permittivity and Born charges with their ground state (2 atoms, 432 k-points, 2,000-point k-mesh for the density and further k-points of its own for the field's response): 9 s on 4 vCPUs (Intel Xeon).", "Our DFT code, RPA@r²SCAN dielectric matrix at one q-point with its ground state (2 atoms, 2×2×2 k-mesh, 458 empty bands, 150 eV screening cutoff): 2 s on 4 vCPUs (AMD EPYC).", "Our DFT code, DD-RSH-CAM single point (2 atoms, 7×7×7 k-mesh): 8 s on 16 vCPUs (AMD EPYC).", "Our DFT code, DD-RSH-CAM's screened stand-in single point with band energies (2 atoms, 7×7×7 k-mesh, bands at 2 k-points): 17 s on 16 vCPUs (AMD EPYC).", "Our DFT code, r²SCAN single point, 2 runs (2 atoms): 2 s (6×6×6 k-mesh) and 3 s (9×9×9 k-mesh) on 4 vCPUs (Intel Xeon).", "Our DFT code, r²SCAN single point with band energies, 3 runs (2 atoms): from 4 s (7×7×7 k-mesh, bands at 4 k-points) to 7 s (6×6×6 k-mesh, bands at 45 k-points) on 4 vCPUs, summing to 17 s.", "Our DFT code, HSE06 single point with band energies (2 atoms, 7×7×7 k-mesh, bands at 2 k-points): 11 s on 16 vCPUs (AMD EPYC).", "Our DFT code, r²SCAN DFPT Γ-point phonons, permittivity and Born charges with their ground state (2 atoms, 432 k-points, 2,000-point k-mesh for the density and further k-points of its own for the field's response): 14 s on 4 vCPUs (AMD EPYC).", "pydefect, finite-size charge corrections, 19 runs: 2 to 3 s each on 4 vCPUs, summing to 39 s.", "Its runs, timed or not, include those on the perfect crystal, and the semilocal search for the defect's structures."]}}